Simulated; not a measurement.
{"material": "perovskite SrTiO₃, as a (111) film at +1% biaxial strain", "wanted": "its permittivity, soft modes and gap, as a capacitor's dielectric", "series": ["perovskite SrTiO₃, as a (hkl) film at +1% biaxial strain: the film's plane changes", "perovskite SrTiO₃, as a (111) film under biaxial strain: the strain changes"], "method": "Plane-wave PAW DFT in VASP 6.6.1 (a patched build, r10), at 0 K and without spin, in a neutral periodic cell, Sr₄Ti₄O₁₂. It has a cutoff of 600 eV, mostly the GW potentials, a correction for Pulay stress, and 16 k-points, moved a quarter of a step off Γ. The learned potential PET-MAD searched for distortions from 33 shaken starts, and PBEsol relaxed its lowest 3 minima and went on from the lowest. Each functional relaxed the atoms and the lattice itself, and went on downhill wherever a vibration at Γ was unstable, alone or with a strain, whose stiffness was taken from the learned potential. So only distortions with this cell's period were tried. The film is a bulk cell with no surfaces, which can stretch and shear out of its plane. Its strain is counted from the stress-free cell's lattice in the same functional, made cubic at its own volume, and is positive in tension. Force constants are by central differences: along all 57 directions in PBEsol, and along the soft and polar ones (11 in r²SCAN+rVV10 and 18 in the LDA) in the others, with PBEsol's between the rest. Optical permittivities and Born charges are by perturbation theory, which VASP doesn't have for meta-GGAs. So each permittivity that is labelled r²SCAN+rVV10 has that functional's structure and forces, but PBEsol's optical part and Born charges on that structure. For fields of 1 MV/cm, the atoms are relaxed at fixed strain under the field's forces on their zero-field Born charges, with the symmetry that the field leaves. Gaps are on a finer mesh through Γ. A hybrid's is for the r²SCAN+rVV10 structure, as PBEsol's gap there plus the hybrid's change from it on a coarse mesh. The dielectric-dependent hybrid is PBE0 with its share of exact exchange set to 1 over PBEsol's mean optical permittivity there.", "definitions": "Permittivities are relative and at fixed strain, for one domain with classical ions at 0 K, and have no part from moving walls, hopping defects or carriers. a, b and c are the conventional axes of the ideal perovskite structure, as this cell deforms them. Where it shears them, values along a, b and c are along the three perpendicular directions that lie nearest to them. A mean is a third of the trace. A numerical range is for every force constant being 0.1 eV/Å² stiffer or softer, and a permittivity is given as over a value where a direction that carries a dipole is too flat to resolve. The permittivity between two fields is the change in electric displacement over the change in field, each applied to the relaxed cell. An axis's soft mode is the lowest transverse vibration that gives at least a tenth of the ions' permittivity along it, or else the one that gives most. Where several give about a tenth, a slight change in the forces can change which that is. Even with no strain, a film's plane can split equal vibrations, and so their share. A negative frequency is an imaginary one. A polar distortion is one that allows a polarisation which the ions on their ideal sites wouldn't, and may be only a dopant's off-centring. Shifts are from the nearest ideal sites, less the anions' mean shift. Their polarisation has no part from the electrons, and includes that of the atoms that move around a dopant or vacancy, which isn't ferroelectricity. Space groups hold within 0.012 Å, and coordinations are Hoppe's effective ones. A cell's framework is the bonds of the cations on Ti's sites, up to 1.3 times each one's mean length. The cell counts as its phase while it keeps most of the ideal framework's bonds, gains few others, and keeps roughly its shape, so it may be tilted, distorted, or rebuilt around a dopant.", "known_errors": ["Against measurements, where the first method is judged by marks that were set beforehand. In these checks alone, a cell with any polar distortion counts as having a 1/ε of 0, since none of the measured crystals is ferroelectric.", "1/ε of titanates and KTaO₃ at room temperature, in r²SCAN+rVV10, PBEsol and the LDA: 5 values are off by a mean 46%, 61% and 32%, or with signs −43%, −61% and −12% (mark 20%). That misses. Scored again afterwards, with each polar cell's own permittivity: 5 values are off by a mean 36%, 42% and 32%, or with signs −33%, −41% and −12%.", "1/ε of rutile, titanates and BaZrO₃ under 50 K, in r²SCAN+rVV10, PBEsol and the LDA: 6 values are off by a mean 32%, 49% and 31%, or with signs −27%, −49% and −2.7% (mark 20%). That misses.", "1/ε between undoped oxides or their axes, in r²SCAN+rVV10, PBEsol and the LDA: 20 changes are off by 23%, 24% and 26% of their mean size (mark 50%); the sign is right in 20, 20 and 20 of 20 (mark 80%). That passes. Scored again afterwards, with each polar cell's own permittivity: 20 changes are off by 24%, 26% and 26% of their mean size; the sign is right in 20, 19 and 20 of 20.", "Whether a crystal, alloy or strained film is ferroelectric when cold, in r²SCAN+rVV10, PBEsol and the LDA: it's right in 17, 15 and 17 of 19 (mark 80%). That passes.", "Anatase's soft mode under strain, with no measurement on strained rutile, in r²SCAN+rVV10, PBEsol and the LDA: 3 changes are off by 113%, 121% and 62% of their mean size (mark 50%); the sign is right in 3, 3 and 3 of 3 (mark 100%). That misses.", "SrTiO₃'s permittivity between ±1 MV/cm at room temperature, from a fit that is probably extrapolated, and which of two directions in rutile a field lowers more, in r²SCAN+rVV10, PBEsol and the LDA: 1 value is off by 39%, 54% and 17%, or with signs 39%, 54% and 17% (mark 30%); the sign is right in 1, 1 and 1 of 1 (mark 100%). That misses.", "Undoped oxides' soft modes at room temperature, in r²SCAN+rVV10, PBEsol and the LDA: 11 values are off by a mean 17%, 27% and 15%, or with signs −14%, −27% and −9% (mark 15%). That misses.", "Lattice constants from rutile to RuO₂, IrO₂ and SnO₂, in r²SCAN+rVV10, PBEsol and the LDA: 6 changes are off by 10%, 17% and 16% of their mean size (mark 20%); the sign is right in 6, 6 and 6 of 6 (mark 100%). That passes.", "Undoped oxides' lattice constants at room temperature, in r²SCAN+rVV10, PBEsol and the LDA: 12 values are off by a mean 0.2%, 0.3% and 1.2%, or with signs −0.2%, −0.3% and −1.2% (mark 0.5%). That passes.", "Undoped oxides' optical permittivity, which for the first method is PBEsol's on its structure, in r²SCAN+rVV10, PBEsol and the LDA: 7 values are off by a mean 15%, 16% and 15%, or with signs 15%, 16% and 15% (mark 10%). That misses.", "Undoped oxides' gaps, mostly optical ones, in HSE06, the dielectric-dependent hybrid, r²SCAN+rVV10, PBEsol and the LDA: 18 values are off by a mean 8%, 6%, 29%, 42% and 40%, or with signs −2.6%, 3.0%, −29%, −42% and −40% (mark 10%); 11 changes are off by 38%, 20%, 38%, 48% and 43% of their mean size (mark 50%); the sign is right in 10, 11, 10, 9 and 10 of 11 (mark 80%). That passes.", "Undoped SrTiO₃ is slightly ferroelectric here in r²SCAN+rVV10 and PBEsol, but not in the LDA, so a change that undoes this can raise its permittivity. The real crystal isn't polar even when cold, because of its ions' quantum motion, which is left out here.", "A ferroelectric cell's permittivity is that of one frozen domain. So a dopant or strain that makes it more polar can lower it here, and yet raise it at room temperature, by bringing the Curie point nearer. No such permittivity has a check against measurements.", "A finer k-mesh moved a soft mode's force constant by up to 0.1 eV/Å² in rutile, anatase and SrTiO₃, which is about 3% of a permittivity of 100, and 30% of one of 1,000. Equivalent axes can differ by as much. Four cases were repeated whole on finer meshes, which moved their gaps by under 1%.", "In the first 63 repeats in Quantum ESPRESSO, with other potentials, PBEsol's 1/ε differed by a median 3%. Soft crystals differed more: KTaO₃'s permittivity was about 330 here and 2,500 there, and BaO's 109 and 75.", "The learned potential slightly favours polar forms. Of the first 135 cells that were searched again from another seed, two ended lower, by 1 and 4 meV per formula unit. "], "doubts": ["Some of these results are doubtful; see the notes after them."], "static_permittivity_normal_to_the_film": {"r²SCAN+rVV10": 206, "PBEsol": 166, "LDA": 1210}, "static_permittivity_along_a_b_c": {"r²SCAN+rVV10": [174, 330, 330], "PBEsol": [162, 324, 254], "LDA": [790, 790, 1160]}, "mean_static_permittivity": {"r²SCAN+rVV10": 278, "PBEsol": 247, "LDA": 910}, "principal_static_permittivities": {"r²SCAN+rVV10": [123, 211, 500], "PBEsol": [118, 175, 448], "LDA": [398, 940, 1390]}, "optical_permittivity_along_a_b_c": {"PBEsol on the r²SCAN+rVV10 structure": [6.08, 6.15, 6.15], "PBEsol": [6.0, 6.11, 6.07], "LDA": [6.29, 6.29, 6.32]}, "normal to the film": {"static_permittivity's_numerical_range": {"r²SCAN+rVV10": [184, "no upper bound"], "PBEsol": [151, "no upper bound"], "LDA": [700, "no upper bound"]}, "permittivity_between_fields_of_±1_MV_per_cm": {"r²SCAN+rVV10": 337, "PBEsol": 375, "LDA": 297}, "polarisation_gained_in_each_field_uC_per_cm2": {"r²SCAN+rVV10": [24.07, 35.44], "PBEsol": [26.52, 39.76], "LDA": [30.54, 21.96]}, "energy_stored_in_each_field_J_per_cm3": {"r²SCAN+rVV10": [6.64, 6.55], "PBEsol": [5.01, 4.99], "LDA": [5.29, 5.38]}}, "soft_mode_along_a_b_c_per_cm": {"r²SCAN+rVV10": [36, 34, 34], "PBEsol": [29, 29, 29], "LDA": [30, 30, 30]}, "its_share_of_the_ions'_permittivity": {"r²SCAN+rVV10": [0.21, 0.4, 0.4], "PBEsol": [0.16, 0.3, 0.19], "LDA": [0.13, 0.13, 0.68]}, "the_cell's_lowest_and_highest_optical_vibration_per_cm": {"PBEsol": [29, 810]}, "gap_eV": {"r²SCAN+rVV10": 2.43, "PBEsol": 2.11, "LDA": 2.01, "HSE06": 3.54, "dielectric-dependent hybrid": 3.5}, "dielectric-dependent_hybrid's_share_of_exact_exchange": 0.163, "space_group": {"r²SCAN+rVV10": "Cc, with a polar distortion", "PBEsol": "P1, with a polar distortion", "LDA": "Cc, with a polar distortion"}, "a_b_c_A": {"r²SCAN+rVV10": [3.915, 3.916, 3.917], "PBEsol": [3.908, 3.912, 3.912], "LDA": [3.87, 3.87, 3.868]}, "angles_deg": {"r²SCAN+rVV10": [90.6, 90.6, 90.6], "PBEsol": [90.6, 90.6, 90.6], "LDA": [90.7, 90.7, 90.7]}, "volume_per_formula_unit_A3": {"r²SCAN+rVV10": 60.05, "PBEsol": 59.79, "LDA": 57.92}, "mean_polar_shift_of_Ti_along_a_b_c_A": {"r²SCAN+rVV10": [-0.065, 0.051, 0.055], "PBEsol": [-0.075, 0.06, 0.065], "LDA": [-0.029, -0.029, 0.028]}, "polarisation_of_the_ions'_shifts_by_formal_charges_uC_per_cm2": {"r²SCAN+rVV10": 14.6, "PBEsol": 17.3, "LDA": 7.4}, "mean_angle_at_the_anions_that_join_octahedra_deg": {"r²SCAN+rVV10": 173.0, "PBEsol": 170.7, "LDA": 170.1}, "as_a_film": {"normal_along_a_b_c": [0.58, 0.58, 0.58], "mean_stress_in_the_plane_GPa": {"r²SCAN+rVV10": 3.3, "PBEsol": 3.0, "LDA": 3.3}, "energy_over_the_stress-free_cell_meV_per_formula_unit": {"r²SCAN+rVV10": 12.3, "PBEsol": 11.3, "LDA": 11.7}}, "what_explains_them_in_r²SCAN+rVV10": {"by_element": {"Sr": {"mean_bond_A": 2.753, "shortest_bond_A": 2.625, "coordination": 11.6, "largest_shift_A": 0.07, "mean_PBEsol_born_charge_along_a_b_c_e": [2.55, 2.55, 2.55]}, "Ti": {"mean_bond_A": 1.952, "shortest_bond_A": 1.896, "coordination": 5.8, "largest_shift_A": 0.1, "mean_PBEsol_born_charge_along_a_b_c_e": [6.87, 6.96, 6.96]}, "O": {"largest_shift_A": 0.13, "mean_PBEsol_born_charge_along_a_b_c_e": [-3.14, -3.17, -3.17]}}, "framework's_bonds": {"ideal": 24, "lost": 0, "new": 0}, "valence_edge": {"over_the_mean_potential_at_the_oxygen_cores_eV": 122.18, "elements'_shares": {"O": 0.98}}, "conduction_edge": {"over_the_mean_potential_at_the_oxygen_cores_eV": 124.62, "elements'_shares": {"Ti": 0.91, "O": 0.05}}}, "changes": {"from": "perovskite SrTiO₃, as a (111) film at 0% biaxial strain", "1000 over the static permittivity normal to the film": {"r²SCAN+rVV10": 1.9, "PBEsol": -0.2, "LDA": -0.7, "methods_agree_on_the_sign": "no"}, "1000 over the mean static permittivity": {"r²SCAN+rVV10": 2.1, "PBEsol": 0.8, "LDA": 0.0, "methods_agree_on_the_sign": "too close to tell", "note": "In r²SCAN+rVV10 this change is only an estimate, since a direction in the cell that it's compared with is too flat to resolve. With a force constant of 0.02 eV/Å² there, 1000 over that cell's permittivity is 1.5, but it could be from 0 to 2.5."}, "the permittivity between fields of ±1 MV/cm normal to the film": {"r²SCAN+rVV10": 35.0, "PBEsol": 35.0, "LDA": 35.0, "methods_agree_on_the_sign": "yes"}, "the gap, in eV": {"r²SCAN+rVV10": 0.04, "PBEsol": 0.0, "LDA": 0.04, "HSE06": 0.03, "dielectric-dependent hybrid": 0.07, "methods_agree_on_the_sign": "too close to tell"}}, "wholly_in_r²SCAN+rVV10": {"method": "The same structure and force constants, with r²SCAN+rVV10's own optical permittivity and Born charges, from finite fields on a k-mesh of their own. In tests in PBEsol, such meshes made the optical permittivity 2 to 3% too low.", "static_permittivity_along_a_b_c": [168, 318, 318], "optical_permittivity_along_a_b_c": [5.42, 5.44, 5.44]}, "a_further_search": "A search three times as long as the first, from another seed, ended no more than 0.5 meV per formula unit lower in PBEsol.", "r²SCAN+rVV10_structure": {"cell_A": [[3.893, 3.896, -0.039], [3.936, -3.936, 0.0], [0.043, 0.04, -7.834]], "fractional_positions": {"Sr": "0.9994 0.9941 0.4973; 0.9993 0.9942 0.9971; 0.4993 0.4942 0.4971; 0.4994 0.4941 0.9973", "Ti": "0.9993 0.4899 0.7458; 0.9985 0.4908 0.2450; 0.4985 0.9908 0.7450; 0.4993 0.9899 0.2458", "O": "0.9955 0.4867 0.5027; 0.0061 0.5228 0.0026; 0.2614 0.2663 0.7586; 0.5061 0.0228 0.5026; 0.2392 0.2442 0.2458; 0.4955 0.9867 0.0027; 0.2395 0.7665 0.7409; 0.2617 0.7443 0.2643; 0.7617 0.2443 0.7643; 0.7392 0.7442 0.7458; 0.7395 0.2665 0.2409; 0.7614 0.7663 0.2586"}}, "notes_on_the_results": {"doubts": ["In r²SCAN+rVV10, PBEsol and the LDA a vibration that carries a dipole is so soft that the static permittivity normal to the film is uncertain by more than 20%.", "The functionals differ more than twofold on the static permittivity normal to the film.", "The functionals differ more than twofold on the polarisation of its ions' shifts, so their static permittivities are for different states.", "In r²SCAN+rVV10, PBEsol and the LDA a field of 1 MV/cm seems to switch the cell to another polarisation or form, which may even lie slightly lower, so the permittivity between the fields includes that jump, and may not be reversible.", "In r²SCAN+rVV10, PBEsol and the LDA the cell is polar, so its permittivity may be a frozen ferroelectric's, and far from that at room temperature."]}, "run_times": ["a search with the learned potential PET-MAD, 3 runs (20 atoms): 96 to 247 s each on 16 vCPUs (AMD EPYC).", "PBEsol relaxation in VASP, 8 runs (20 atoms): 125 to 865 s each on 16 vCPUs (AMD EPYC, Intel Xeon).", "PBEsol forces on displaced atoms in VASP, 6 runs (20 atoms): 641 to 1,289 s each on 16 vCPUs (AMD EPYC, Intel Xeon).", "r²SCAN+rVV10 relaxation in VASP, 3 runs (20 atoms): 293 to 1,480 s each on 16 vCPUs (AMD EPYC).", "PBEsol permittivity and Born charges by perturbation theory in VASP, 3 runs (20 atoms): 590 to 1,308 s each on 16 vCPUs (AMD EPYC).", "r²SCAN+rVV10 forces on displaced atoms in VASP, 6 runs (20 atoms): 573 to 1,108 s each on 16 vCPUs (AMD EPYC, Intel Xeon).", "r²SCAN+rVV10 relaxation under constant forces in VASP, 5 runs (20 atoms): 783 to 1,514 s each on 16 vCPUs (AMD EPYC, Intel Xeon).", "r²SCAN+rVV10 levels on a fine mesh in VASP (20 atoms): 340 s on 16 vCPUs (AMD EPYC).", "PBEsol relaxation under constant forces in VASP, 2 runs (20 atoms): 550 to 684 s each on 16 vCPUs (AMD EPYC).", "PBEsol levels on a fine mesh in VASP, 3 runs (20 atoms): 173 to 200 s each on 16 vCPUs (AMD EPYC).", "LDA relaxation in VASP, 2 runs (20 atoms): 710 to 856 s each on 16 vCPUs (AMD EPYC).", "LDA forces on displaced atoms in VASP, 4 runs (20 atoms): 116 to 679 s each on 16 vCPUs (AMD EPYC).", "LDA permittivity and Born charges by perturbation theory in VASP (20 atoms): 509 s on 16 vCPUs (AMD EPYC).", "LDA relaxation under constant forces in VASP, 2 runs (20 atoms): 336 to 427 s each on 16 vCPUs (AMD EPYC, Intel Xeon).", "LDA levels on a fine mesh in VASP (20 atoms): 134 s on 16 vCPUs (Intel Xeon).", "HSE06 single point in VASP, 2 runs (20 atoms): 371 to 383 s each on 32 vCPUs (AMD EPYC).", "dielectric-dependent hybrid single point in VASP (20 atoms): 396 s on 32 vCPUs (AMD EPYC).", "r²SCAN+rVV10 permittivity and Born charges in finite fields in VASP (20 atoms): 1,467 s on 32 vCPUs (AMD EPYC)."]}